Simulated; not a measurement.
{"formula": "AgZn2InS4", "space_group": "I-42m", "property": "point defect", "of": {"defect": "Sn on In's site"}, "method": {"name": "r²SCAN supercell at one k-point, searched from several starting structures in PBEsol, corrected for its size, and set against HSE06's band edges", "program": "VASP 6.6.1, with our DFT code for the band edges and the permittivity, and pydefect 0.10.1 for the correction"}, "notes": ["Charges from +1 to −1 were calculated, in a supercell of 48 atoms whose images lie 10.5 Å apart. There, at one mean-value k-point, away from Γ, VASP relaxed eight defect structures with PBEsol, and then, with r²SCAN, the best at each charge that the defect held. A relaxation stops, often at its first step in the second functional, once it is predicted to gain under 4 meV more in the first or 8 meV in the second, and that gain is counted. One that runs out of steps may have up to 50 meV left. The size correction (after Kumagai and Oba) uses a static permittivity of 9.1 to 9.3 by axis.", "Only the nearest neighbours are listed, so longer bonds may be left out.", "The remaining notes are on the crystal's structure and ground state.", "r²SCAN puts Cu's and Ag's filled d levels too high, so such a compound's gap is typically 0.6 to 1.1 eV too narrow, and can close."], "caution": "Some of these results are doubtful; see the notes after them.", "values": {"host_band_gap_eV": 2.18, "stable_charges": [1, 0], "further_charges_may_be_stable": true, "transition_levels": [{"charges": "+1/0", "above_valence_band_eV": null, "below_conduction_band_eV": null}], "formation_energy_with_fermi_level_at_valence_band_top_eV": {"+1": -0.79, "0": null, "-1": 3.07}, "formation_energy_with_fermi_level_in_mid_gap_eV": 0.3, "growth_for_these_energies": {"favours_the_defect": "most", "chemical_potentials_from_elements_at_0_K_eV": {"Sn": -0.33, "In": -1.0}, "in_equilibrium_with": ["the phases into which the crystal would decompose, in its place", "elemental Ag", "solid AgInS₂ from the Materials Project", "solid AgInSnS₄ from the Materials Project"]}, "unpaired_electrons": {"+1": 0, "0": 1}}, "structure": {"cell": {"a": 5.588, "c": 11.236}, "sites": [["Ag", "2a", 0, 0, 0], ["Zn", "4d", 0, 0.5, 0.25], ["In", "2b", 0, 0, 0.5], ["S", "8i", 0.2455, 0.2455, 0.3637]], "relaxed_in": "r²SCAN", "starting_structure": "a calculated one, made by putting other elements into a structure from the Materials Project or the Crystallography Open Database and relaxing it with the learned potential PET-OMat"}, "ground_state": {"method": "r²SCAN", "program": "our DFT code", "energy_above_hull_meV_per_atom": 18, "magnetic_order": "none"}, "notes_on_the_results": {"notes": ["Aligned by the mean electrostatic potential, HSE06's valence-band top lies 0.46 eV below r²SCAN's, and its conduction-band bottom 0.20 eV above r²SCAN's, whose gap is 1.52 eV with the supercell's settings. Unless it is said below, a deep level stays put while those edges move, so its depth changes by that edge's shift.", "It isn't known whether the defect can turn negative.", "At a charge of +1, it has 4 S at 2.44 Å, where In had 4 S at 2.47 Å. At a charge of 0 the defect has the localised electron. 28% of its orbital is on one Sn, with 53% in all on four S nearby. The Sn's 4 bonds to S, of 2.44 Å, lengthen by 0.14 Å.", "At a charge of −1 it or the atoms near it can rearrange, but the best such structure that was found misses being stable by 0.08 eV where it comes nearest: it has 4 S at 2.70 to 2.77 Å, where In had 4 S at 2.47 Å, and lies 0.4 Å off the site.", "These energies put the crystal 18 meV per atom above its competing phases of other formulas, which is within the functional's error, so it is taken as level with them, which narrows the chemical potentials' range or fixes them.", "The following capture's numbers are only for information, and aren't settled, since the energy of one of its two charges isn't. At a charge of 0 the defect can capture a hole from the valence-band top, which frees 1.61 eV. The atoms then move, by 3.2 amu^½ Å in mass-weighted distance, and give 0.59 eV to phonons, so the emission peaks at 1.02 eV. Of that relaxation, 0.11 eV is the correction for the cell's size, mostly for the ions' polarisation beyond it. The motion and its forces are only those within the cell. By the forces that set off that motion, the phonons' mean energy is 31 meV, and so the Huang–Rhys factor is 19. That makes the band 0.32 eV wide at half its height in the cold, and 0.43 eV at 300 K. The two states' parabolas cross 0.44 eV up, which is the classical barrier to capture without light. Any error in HSE06's gap passes into these energies.", "At a charge of 0 the electron is loosely trapped. In our tests such ones came out up to 1.1 eV deeper than in HSE06, so that charge's energy and levels aren't settled.", "These numbers aren't settled, and are only for information. With the Fermi level at the valence-band top, the formation energy came out at 0.82 eV at a charge of 0. A localised carrier's energy is from an orbital of the distorted cell without it, and moves with its band edge from r²SCAN to HSE06. Counted from the valence-band top, the runs put the level (+1/0) at 1.61 eV.", "With the Fermi level less than 0.79 eV above the valence-band top its energy is below zero, so it would form until it had pushed the Fermi level back."], "on_the_method": {"known_error": "Twenty donors' levels were 0.15 eV from measured ones on average, but the seven deeper than 0.1 eV were 0.4 off and the worst 1.4; formation energies were 0.5 eV off for Schottky and Frenkel pairs, nearly all in halides, and a like calculation of neutral oxygen vacancies was 0.8 eV off."}}, "run_times": {"this_property": ["Our DFT code, r²SCAN single point (8 atoms, 75 k-points): 9 s on 4 vCPUs (AMD EPYC).", "Our DFT code, HSE06 single point (8 atoms, 75 k-points): 25 s on 16 vCPUs (AMD EPYC).", "Our DFT code, r²SCAN single point with band energies (8 atoms, 147 k-points, bands at 4 k-points): 10 s on 4 vCPUs (AMD EPYC).", "Our DFT code, r²SCAN DFPT Γ-point phonons, permittivity and Born charges with their ground state (8 atoms, 5×5×5 k-mesh, 7×7×7 k-mesh for the density and further k-points of its own for the field's response): 28 s on 16 vCPUs (AMD EPYC).", "pydefect, finite-size charge corrections, 12 runs: 2 to 4 s each on 4 vCPUs, summing to 34 s.", "Its runs, timed or not, include those on the perfect crystal, and any on an element, but not those behind its hull of competing phases."]}}